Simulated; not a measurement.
{"series": "Exchange of hydroxide, oxide or water for C₂H₄O₂, to give Sn(IV) with 1 × acetate, at a net charge of q", "what_changes": "the net charge q, by protons", "about": "These values are gathered from the members' own records, and the series may have further members that aren't given here. A pair of members is compared in the methods that have both. The methods disagree on it if two put it in opposite orders, each by more than any stated margin, and it's otherwise too close to tell if one is within that margin. Signs are counted likewise. A percentage is null where the mean size is within the margin. Agreement between methods doesn't show that they're right.", "quantities": [{"quantity": "log₁₀ K of exchange, with 12 outer waters", "methods_and_checks": ["Single points in def2-TZVPD and SMD water, with any CCSD(T) in a local approximation (DLPNO) and near its basis limit, on B3LYP-D4's structures and vibrations of the lowest forms that a learned potential proposed, at 25 °C. Any CCSD(T) has ωB97M-V's outer waters. All methods share their arrangements, which scatter by about 6 kJ/mol a solute, so small differences between members may be chance. We found too few measured constants of this sort to check it. As a rough guide, this is the check of our binding constants. Against 553 binding constants that were measured, or follow from measured constants, ωB97M-V's values with 12 outer waters were 2.5 powers of ten off on average (50% of their mean size), with a mean error of +1.8."], "members": [{"member": "q = 0", "note": "[Sn(OH)₄(H₂O)₂] + C₂H₄O₂ ⇌ [Sn(C₂H₃O₂)(OH)₃(H₂O)₂] + H₂O.", "ωB97M-V": 4.0, "PBE0-D3(BJ)": 3.5, "r²SCAN-D4": 3.2, "CCSD(T)": 3.9}, {"member": "q = −2", "note": "[Sn(OH)₆]²⁻ + C₂H₄O₂ ⇌ [Sn(C₂H₃O₂)(OH)₅]²⁻ + H₂O.", "ωB97M-V": 5.2, "PBE0-D3(BJ)": 5.1, "r²SCAN-D4": 4.0, "CCSD(T)": 5.4}], "agreement": {"margin": 0.5, "all methods": {"on_each_member's_sign": {"agree": 2, "disagree": 0}, "on_each_pair's_order": {"agree": 1, "disagree": 0}}, "PBE0-D3(BJ) against ωB97M-V": {"on_each_member's_sign": {"agree": 2, "disagree": 0}, "on_each_pair's_order": {"agree": 1, "disagree": 0}, "mean_difference": -0.3, "mean_absolute_difference_as_percent_of_the_mean_size": 6.5, "mean_absolute_difference_in_changes_between_members_as_percent_of_their_mean_size": 33.3}, "r²SCAN-D4 against ωB97M-V": {"on_each_member's_sign": {"agree": 2, "disagree": 0}, "on_each_pair's_order": {"agree": 1, "disagree": 0}, "mean_difference": -1.0, "mean_absolute_difference_as_percent_of_the_mean_size": 21.7, "mean_absolute_difference_in_changes_between_members_as_percent_of_their_mean_size": 33.3}, "CCSD(T) against ωB97M-V": {"on_each_member's_sign": {"agree": 2, "disagree": 0}, "on_each_pair's_order": {"agree": 1, "disagree": 0}, "mean_difference": 0.05, "mean_absolute_difference_as_percent_of_the_mean_size": 3.3, "mean_absolute_difference_in_changes_between_members_as_percent_of_their_mean_size": 25.0}}}, {"quantity": "log₁₀ K of exchange, with no outer waters", "methods_and_checks": ["Single points in def2-TZVPD and SMD water, with any CCSD(T) in a local approximation (DLPNO) and near its basis limit, on B3LYP-D4's structures and vibrations of the lowest forms that a learned potential proposed, at 25 °C. Each species' form was chosen by ωB97M-V, allowing for outer waters, and so needn't be its lowest without them, or in another method. We found too few measured constants of this sort to check it. As a rough guide, this is the check of our binding constants. Against 553 binding constants that were measured, or follow from measured constants, ωB97M-V's values with no outer waters were 9.3 powers of ten off on average (185% of their mean size), with a mean error of +9.3."], "members": [{"member": "q = 0", "note": "[Sn(OH)₄(H₂O)₂] + C₂H₄O₂ ⇌ [Sn(C₂H₃O₂)(OH)₃(H₂O)₂] + H₂O.", "ωB97M-V": 1.9, "PBE0-D3(BJ)": 2.6, "r²SCAN-D4": 2.7, "LC-ωPBE-D3(BJ)": 2.2, "CCSD(T)": 1.8}, {"member": "q = −2", "note": "[Sn(OH)₆]²⁻ + C₂H₄O₂ ⇌ [Sn(C₂H₃O₂)(OH)₅]²⁻ + H₂O.", "ωB97M-V": 5.5, "PBE0-D3(BJ)": 5.8, "r²SCAN-D4": 5.8, "LC-ωPBE-D3(BJ)": 5.5, "CCSD(T)": 5.7}], "agreement": {"margin": 0.5, "all methods": {"on_each_member's_sign": {"agree": 2, "disagree": 0}, "on_each_pair's_order": {"agree": 1, "disagree": 0}}, "PBE0-D3(BJ) against ωB97M-V": {"on_each_member's_sign": {"agree": 2, "disagree": 0}, "on_each_pair's_order": {"agree": 1, "disagree": 0}, "mean_difference": 0.5, "mean_absolute_difference_as_percent_of_the_mean_size": 13.5, "mean_absolute_difference_in_changes_between_members_as_percent_of_their_mean_size": 11.1}, "r²SCAN-D4 against ωB97M-V": {"on_each_member's_sign": {"agree": 2, "disagree": 0}, "on_each_pair's_order": {"agree": 1, "disagree": 0}, "mean_difference": 0.55, "mean_absolute_difference_as_percent_of_the_mean_size": 14.9, "mean_absolute_difference_in_changes_between_members_as_percent_of_their_mean_size": 13.9}, "LC-ωPBE-D3(BJ) against ωB97M-V": {"on_each_member's_sign": {"agree": 2, "disagree": 0}, "on_each_pair's_order": {"agree": 1, "disagree": 0}, "mean_difference": 0.15, "mean_absolute_difference_as_percent_of_the_mean_size": 4.1, "mean_absolute_difference_in_changes_between_members_as_percent_of_their_mean_size": 8.3}, "CCSD(T) against ωB97M-V": {"on_each_member's_sign": {"agree": 2, "disagree": 0}, "on_each_pair's_order": {"agree": 1, "disagree": 0}, "mean_difference": 0.05, "mean_absolute_difference_as_percent_of_the_mean_size": 4.1, "mean_absolute_difference_in_changes_between_members_as_percent_of_their_mean_size": 8.3}}}, {"quantity": "the product's shortest bond from the centre to that ligand, in Å", "methods_and_checks": ["B3LYP-D4 in C-PCM water, with no outer waters. Each species' form was chosen by ωB97M-V, allowing for outer waters, and so needn't be its lowest without them, or in another method."], "members": [{"member": "q = 0", "note": "In [Sn(C₂H₃O₂)(OH)₃(H₂O)₂].", "B3LYP-D4": 2.112}, {"member": "q = −2", "note": "In [Sn(C₂H₃O₂)(OH)₅]²⁻.", "B3LYP-D4": 2.221}]}]}